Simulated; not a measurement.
{"formula": "CuZn2Ta2O8", "space_group": "C2/c", "property": "relaxed structure and formation energy", "method": {"name": "r²SCAN+U (U = 3 eV on Cu)", "program": "dft", "known_error": "On oxides, oxysalts and halides of mono- and divalent Cu in our tests, each left out of the fit of its elements' energies, it missed measured formation enthalpies by 0.02 eV per atom on average. Its competing phases and elements may have used any of our builds. Put on one zero, their energies agreed within 0.13 meV per atom in nine of ten, but about one magnetic run in fifty ended in another state."}, "notes": ["A learned potential took the relaxation's first steps, and DFT finished it. No distortion of lower symmetry was looked for, except any that an order of spins or orbitals brings, so the crystal may be unstable against one.", "The values with spin–orbit coupling rest on a further run, with no atom moved and the spins started along c. All the others leave it out.", "The hull is built from a list of measured and predicted phases of these elements, in the same method. Most of those were relaxed by a learned potential and then loosely by DFT, which in a few left the potential's cell as it was.", "The energies of the metals with a U, and of O₂, F₂ and Cl₂, each have a shift that is fitted to measured formation enthalpies.", "A label such as O1 counts that element's sites, in the structure's order.", "Our list of phases has no other structure of this formula, so none was compared.", "The relaxed crystal is itself among the listed phases, one from the Materials Project.", "In our tests on ten oxides and oxychlorides of divalent Cu, the gap in r²SCAN with a U missed measured ones by 0.4 eV on average, and was from 1.0 too narrow to 0.4 too wide.", "r²SCAN+U can choose the wrong magnetic order, or give one to a crystal that really has none."], "caution": "Some of these results are doubtful; see the notes after them.", "structure": {"cell": {"a": 19.033, "b": 5.93, "c": 5.162, "beta": 91.86}, "sites": [["Cu", "4e", 0, 0.1437, 0.25], ["Zn", "8f", 0.2207, 0.1533, 0.2392], ["Ta", "8f", 0.1149, 0.3403, 0.73], ["O", "8f", 0.0574, 0.1319, 0.5636], ["O", "8f", 0.0708, 0.3863, 0.0617], ["O", "8f", 0.181, 0.3992, 0.4374], ["O", "8f", 0.1922, 0.1443, 0.8645]], "relaxed_in": "r²SCAN+U (U = 3 eV on Cu)", "before_relaxation": {"source": "a calculated one from the Materials Project", "space_group": "C2/c", "cell": {"a": 19.382, "b": 6, "c": 5.231, "beta": 92.39}, "sites": [["Cu", "4e", 0, 0.144, 0.25], ["Zn", "8f", 0.2185, 0.1572, 0.2349], ["Ta", "8f", 0.1151, 0.3411, 0.7306], ["O", "8f", 0.0564, 0.1327, 0.5658], ["O", "8f", 0.0712, 0.3795, 0.0606], ["O", "8f", 0.1791, 0.3967, 0.4345], ["O", "8f", 0.1927, 0.1473, 0.8598]]}}, "values": {"formation_energy_eV_per_atom": -2.358, "energy_above_hull_meV_per_atom": 33, "band_gap_eV": 1.97, "gap_is_direct": true, "least_direct_gap_eV": 1.97, "density_g_per_cm3": 7.8, "volume_Å3_per_atom": 11.2, "magnetic_order": "ferromagnetic", "kind_of_order_is_decided_in_this_method": false, "net_moment_μB_per_formula_unit": 1.0, "formation_energy_with_spin_orbit_eV_per_atom": -2.356, "band_gap_with_spin_orbit_eV": 1.97, "dimensions_of_bonding": 3, "is_polar": false, "nearest_neighbours_Å": {"Ta–O": 1.85, "Cu–O": 1.92, "Zn–O": 1.95}, "neighbours": {"Cu": "6 O (2 at 1.92, 2 at 2.20 and 2 at 2.22 Å, the nearest two 176° apart) [CuO₆ octahedron, uneven bonds, angles 83 to 99°]", "Zn": "6 O (4 at 1.95 to 2.13 and 2 at 2.49 to 2.59 Å) [ZnO₆ octahedron, uneven bonds, angles 68 to 116°]", "Ta": "6 O at 1.85 to 2.24 Å [TaO₆ octahedron, uneven bonds, angles 75 to 104°]", "O1": "1 Ta at 1.85 Å and 2 Cu at 1.92 and 2.20 Å", "O2": "2 Ta at 1.95 and 2.01 Å (108° apart) and 1 Cu at 2.22 Å", "O3": "3 Zn (1 at 1.95, 1 at 2.49 and 1 at 2.59 Å) and 2 Ta at 2.03 and 2.24 Å", "O4": "3 Zn (1 at 1.96, 1 at 1.99 and 1 at 2.13 Å) and 1 Ta at 1.98 Å"}, "shortest_distances_of_other_pairs_Å": {"Zn–Zn": 2.97, "Cu–Cu": 3.09, "Zn–Ta": 3.13, "Ta–Ta": 3.2, "Cu–Ta": 3.45}, "lowest_mixture_of_other_formulas": [{"formula": "Zn3Ta2O8", "space_group": "C2/c", "share_of_atoms": 0.5, "formation_energy_eV_per_atom": -2.53, "structure_is_from": "the Materials Project"}, {"formula": "ZnTa2O6", "space_group": "Pbcn", "share_of_atoms": 0.346, "formation_energy_eV_per_atom": -2.892, "structure_is_from": "the Materials Project"}, {"formula": "CuO", "space_group": "C2/c", "share_of_atoms": 0.154, "formation_energy_eV_per_atom": -0.813, "structure_is_from": "the Materials Project"}], "energy_above_that_mixture_meV_per_atom": 33}, "notes_on_the_results": {"notes": ["Through its 6 O, Cu shares edges with 2 Cu, and corners with 8 Ta. Through its 6 O, Zn shares a face with 1 Ta, edges with 6 Zn, and corners with 6 Ta. Through its 6 O, Ta shares a face with 1 Zn, edges with 2 Ta, and corners with 4 Cu and 6 Zn.", "The formation energy is relative to Cu's fitted energy, hcp Zn, bcc Ta and O₂'s fitted energy.", "The magnetic order is undecided, since the lowest states are too close to rank with confidence.", "The gap depends on the order: in r²SCAN+U and on the same k-points, another state, with opposed spins and no net moment, has a gap that is 0.06 eV wider.", "Occupations of the d shells' natural orbitals, out of 1 for each spin, with U = 3 eV on Cu: Cu, majority 1.00 × 2, 0.99 × 2, 0.98 and minority 1.00 × 3, 0.99, 0.26.", "The electrons with a U may settle in several states, and this is the lowest that a search found in this cell.", "The band gap is direct, at Γ. Both edges of the gap belong to the minority spin."]}, "run_times": {"relaxation_and_ground_state": ["The learned potential PET-MAD, first guess at the structure, which DFT may not use (26 atoms): 15 s on 4 vCPUs (Intel Xeon).", "r²SCAN+U single point, 17 runs (spin-polarised): from 9 s (26 atoms, 48 k-points, light settings) to 46 s (104 atoms, 12 k-points, light settings) on 16 vCPUs, summing to 6.1 min.", "r²SCAN+U single point, 3 runs (26 atoms, light settings): from 11 s (36 k-points) to 18 s (25 k-points, spin-polarised) on 4 vCPUs, summing to 45 s.", "r²SCAN+U search for the lowest filling of the orbitals, 2 runs (26 atoms, 9 k-points, spin-polarised, light settings): 13 to 53 s each on 4 vCPUs.", "r²SCAN+U relaxation (26 atoms, 36 k-points, spin-polarised, 7 steps): 23 s on 16 vCPUs (AMD EPYC).", "r²SCAN+U single point with band energies, 3 runs (26 atoms, spin-polarised): from 14 s (25 k-points, bands at 16 k-points) to 39 s (128 k-points, bands at 75 k-points) on 16 vCPUs (AMD EPYC), summing to 74 s.", "r²SCAN+U+SOC single point with band energies (26 atoms, 25 k-points, bands at 16 k-points): 27 s on 16 vCPUs (AMD EPYC).", "Together these used 2.3 vCPU-hours."]}}